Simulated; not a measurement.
{"material": "amorphous Si₀.₉Zr₀.₁O₁.₂₂N₀.₅₂ on GaN", "family": "amorphous insulators on GaN and silicon carbide", "design": {"channel": "GaN", "host": "Si", "guest": "Zr", "share": 0.1, "nitrogen": 0.3}, "what": "band alignment of amorphous Si₀.₉Zr₀.₁O₁.₂₂N₀.₅₂ on GaN(0001)", "method": "The line-up is the mean of 10 stacks in r²SCAN, and the insulator's edges are the median of 5 vibrating cells in dielectric-dependent PBE0. All were quenched with the learned potential PET-MAD. The channel's edges are HSE06's, with spin–orbit coupling. The code is our DFT code, but for the channel's lattice and spin–orbit shift and the permittivity, which are VASP's. The interfaces are abrupt, with no interlayer. A stack has a gap if r²SCAN gives it over 0.3 eV at its one k-point. The others are averaged in, and the barriers are unsound if they are the majority. The optical permittivity is from r²SCAN in VASP.", "check_against_measurements": {"summary": "Barriers for holes were compared with 18 photoemission values from three groups, mostly of simple oxides on GaN. A change of insulator within one group's values was 0.63 eV off, against 1.03 eV for predicting no change, but among the metal oxides alone it was hardly better than predicting no change. Barriers for electrons failed the same check (1.6 eV off, no better than no change), and oxynitrides, the interface's own dipole and the other properties are unchecked.", "properties": {"barrier for holes": {"bar": "missed, with an error in a change of 0.63 eV, where 0.5 was allowed and predicting no change gives 1.03", "least_change_taken_as_resolved": "0.65 eV"}}, "failed": {"barrier for electrons": "an error in a change of 1.63 eV, against a bar of 0.50 and 1.60 for predicting no change"}}, "known_limit": "Against 12 measured cases on GaN and SiC, ten of this method's conduction edges were within about 0.8 eV, as often high as low. MgO's was about 3 eV too low, and that of an oxide of Al and Ti 1.5 eV too high. So a change in the barrier for electrons between insulators was no better than predicting none.", "caveats": ["By our own rule, a cell is partly crystallised if its cations' strongest Bragg peak is over half a perfect crystal's. Glassy ones have 0.15 to 0.4 of it, and some lie between.", "The hybrid's gaps of these glasses can miss those of real films by about 2 eV either way. Silica's is 9.9 eV against a measured 8.9 (Afanas'ev and Stesmans, 2000), and MgO's barriers on GaN are 2.3 eV for holes and 0.1 for electrons, against a measured 1.2 and 2.8 (Supardan and colleagues, 2019)."], "against_photoemission": "This very pair wasn't compared. In the check's SiO₂ on GaN, the barrier for holes is within 0.1 eV of the median of 2 series of measurements (whose values span 1.2 eV). Nitrogen moves the valence edge, and this design may miss by another amount.", "percent_of_stacks_with_a_gap": 30.0, "channel_gap_ev": 3.154, "values": {"electron_barrier_ev": null, "hole_barrier_ev": null, "insulator_gap_ev": 6.693, "density_g_cm3": 2.678, "optical_permittivity": 2.774}, "standard_errors_of_sampling": {"electron_barrier_ev": 0.244, "hole_barrier_ev": 0.203, "insulator_gap_ev": 0.208, "density_g_cm3": 0.05, "optical_permittivity": 0.037}, "partly_crystallised_but_counted_with_the_rest": {"stacks": "0 of 10", "cells_of_the_glass": "0 of 5"}, "definitions": "The barrier for holes is the channel's valence edge less the insulator's, and that for electrons is the insulator's conduction edge less the channel's. By our own rule, the glass's valence edge passes over one filled level for every 20 anions, which in oxides usually puts it 0.2 to 0.7 eV under the highest, and with nitrogen can put it further. Its conduction edge passes over up to as many empty levels that are spread over fewer than ten atoms.", "notes_on_the_results": {"why_null": "Most of this design's stacks have no gap, so charge can cross their interfaces and pin the line-up. The mean barriers are left null, as are those of each stack with no gap."}, "run_times": ["r²SCAN and HSE06 on the channel's crystal in our DFT code (4 atoms): 11 s on 16 vCPUs (Intel Xeon).", "melt, quench and vibrations of the glass with PET-MAD, 6 runs (115 atoms): 2,120 to 2,953 s each on 4 vCPUs (AMD EPYC).", "r²SCAN relaxation of the glass in our DFT code, 5 runs (115 atoms): 186 to 619 s each on 16 vCPUs (Intel Xeon).", "levels of the glass in our DFT code, once with HSE06 and twice with dielectric-dependent PBE0, 5 runs (115 atoms): 243 to 343 s each on 16 vCPUs (Intel Xeon).", "r²SCAN relaxation of the glass in our DFT code, with no result: 742 s on 16 vCPUs (Intel Xeon).", "melt and quench of the insulator on the channel with PET-MAD, 10 runs (302 atoms): 1,487 to 3,063 s each on 16 vCPUs (AMD EPYC).", "r²SCAN relaxation of the stack in our DFT code, 10 runs (392 atoms): 412 to 1,457 s each on 16 vCPUs (Intel Xeon)."]}